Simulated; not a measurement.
{"formula": "BaZn3(CO3)4", "space_group": "R32", "property": "band gap under pressure", "method": {"name": "r²SCAN, from cells of slightly less and more volume with the shape and atoms relaxed, at 0 K", "program": "dft", "known_error": "In our tests of r²SCAN on nine mostly stiff crystals without moments, the gap's dE/d ln V was on average 1.0 eV from the measured one and its dE/dP 7 meV per GPa, though a soft crystal's error per GPa can be many times that."}, "notes": ["The remaining notes are on the crystal's structure and ground state.", "The gap in r²SCAN is typically 20 to 30% too narrow, by our tests."], "caution": "Some of these results are doubtful; see the notes after them.", "structure": {"cell": {"a": 9.662, "c": 8.147}, "sites": [["Ba", "3a", 0, 0, 0], ["Zn", "9d", 0.5454, 0, 0], ["C", "3b", 0, 0, 0.5], ["C", "9e", 0.4519, 0, 0.5], ["O", "9e", 0.5874, 0, 0.5], ["O", "9e", 0.8661, 0, 0.5], ["O", "18f", 0.0093, 0.2131, 0.1995]], "relaxed_in": "r²SCAN", "starting_structure": "a calculated one from the Alexandria database"}, "values": {"gap_slope_with_pressure_meV_per_GPa": null, "gap_slope_with_log_volume_eV": null, "least_direct_gap_slope_with_log_volume_eV": -3.9, "hydrostatic_bulk_modulus_GPa": 103}, "ground_state": {"method": "r²SCAN", "program": "dft", "energy_above_hull_meV_per_atom": 55, "band_gap_eV": 4.52, "magnetic_order": "none"}, "notes_on_the_results": {"notes": ["With 2% less and more volume (steps of 0.02 in ln V), and the shape and atoms relaxed, the pressure changes by +2.16 and −1.98 GPa, which is a bulk modulus of 103 GPa. Each 1% of volume changes a by 0.17% and c by 0.66%.", "The r²SCAN gap changes by +77 meV when squeezed and by −91 meV when stretched. Those make no single slope. The squeezed side alone gives a dE/d ln V of −3.85 eV and the stretched side −4.54, and neither counts as a result.", "The least direct gap changes by +74 meV when squeezed and by −82 meV when stretched, so its dE/d ln V is −3.90 eV and its dE/dP is 37.7 meV per GPa."]}, "run_times": {"this_property": ["r²SCAN relaxation in a fixed cell, 5 runs (20 atoms, 176 k-points): from 10 s (1 step) to 19 s (6 steps) on 16 vCPUs (AMD EPYC), summing to 67 s.", "r²SCAN single point with band energies, 3 runs (20 atoms, 54 k-points, bands at 35 k-points): 19 to 20 s each on 4 vCPUs (AMD EPYC), summing to 59 s.", "Together these used 22 vCPU-minutes."]}}